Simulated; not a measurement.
{"material": "amorphous SiO₂/largely crystalline HfO₂ with an oxide layer of 50% Lu and 50% Pm", "family": "dipole layers between amorphous silica and largely crystalline hafnia", "design": {"dopant": "Lu", "codopant": "Pm", "share": 50}, "added_cations_1e14_per_cm2": {"Lu": 3.63, "Pm": 3.63}, "method": "Learned potentials made this structure. NEP89 quenched the two films, and PET-MAD relaxed them, and then, with every mass set to 25 u, melted the middle of the stack at 5000 K, held it at 3200 K for 4.5 ps, cooled it to 1400 K in 9 ps and then to 100 K, and relaxed it. r²SCAN in our DFT code at 500 eV (PAW, Γ point, dipole correction) then relaxed it for up to 12 steps, towards 0.12 eV/Å. Atoms tagged 0 stayed where the potentials put them, and those tagged 2 moved as one body. The undoped stacks' and crystalline oxides' values were calculated beforehand in our DFT code, with the same PAW files. A threshold shift is the vacuum step of a blank, which is the same stack with a layer of HfO₂, less this stack's. The learned potential is poor for open 4f shells, so it melted La in place of Pm, and only the DFT relaxation tells the two apart. There Pm is trivalent, with its 4f electrons held in the core, so their levels are left out of the gap.", "check_against_measurements": "This method missed its check: for six elements, differences between mean shifts were 0.32 V off, where 0.25 was allowed and predicting no change gives 0.44. That supports a large change's direction, and not its size. The other quantities are unchecked. No measured shift was compared for Lu. No measured shift was compared for Pm.", "limits": "There is no silicon channel, gate metal or fixed charge, and the layer was put at the interface by hand. The potentials have no explicit long-range electrostatics. PET-MAD's energies favour large dipoles more than r²SCAN's do, so it probably exaggerates differences between layers. The slab's free faces can set its gap. The melt's height is fixed by an assumed volume for each oxide, which the added thickness mostly repeats.", "note": "This is one small glass. Its step scatters from glass to glass by 0.6 to 1.2 V, depending on the layer, so only the mean of many is a prediction. A state's shares are as our DFT code divides it among the atoms, and another division would give other shares.", "caution": "Some of these results are doubtful; see the notes after them.", "zero_of_the_shifts": "The blank only adds HfO₂ to HfO₂, which should shift nothing, yet its vacuum step lies 0.26 ± 0.05 V from that of the stack with no layer, for an unknown cause. So the zero of these shifts is unsure by about that much, and those from the blank were mostly more negative than the measured ones.", "threshold_shift_of_all_cells_V": {"mean": -0.48, "standard_error": 0.073, "cells": 127, "mean_from_the_stack_with_no_layer": -0.215}, "r2SCAN": {"vacuum_step_hafnia_less_silica_eV": 0.145, "slab_gap_eV": 3.938, "highest_filled_state_shares": {"O": 0.95, "Si": 0.0, "Hf": 0.05, "Lu": 0.0, "Pm": 0.0}, "lowest_empty_state_shares": {"O": 0.69, "Si": 0.25, "Hf": 0.0, "Lu": 0.02, "Pm": 0.05}, "threshold_shift_V": -2.072, "largest_force_left_eV_per_angstrom": 0.794, "dopants": {"Lu": {"effective_coordination_number": 5.47, "oxygen_bond_angstrom": 2.217, "share_of_its_oxygens_on_Si": 0.41, "share_of_its_oxygens_on_Hf": 0.53}, "Pm": {"effective_coordination_number": 4.82, "oxygen_bond_angstrom": 2.33, "share_of_its_oxygens_on_Si": 0.6, "share_of_its_oxygens_on_Hf": 0.35}}, "Si_O_Si_bridges": 41, "oxygens_on_one_Si": 13, "O_O_bonds": 0}, "structure_from_the_learned_potentials": {"cell_angstrom": [10.5, 10.5, 29.0], "elements": "O O O O Si O O Si Si Si O O Si O O O O Si Si O O O O O Si Si O Si O O O O O Si Si Si O Si Si Si Si O O O O O O Si O O O O O O O O O O Si Si Si O O Si O O Si O O O Si O O O O O Hf O O Hf O O O O Hf O O O O O O O Hf O Hf O Hf O O Hf O O Hf Hf Hf Hf O Hf Hf O O Hf O O Hf O O O O O O Hf Hf O Hf O O O O O Hf Hf Hf O O Hf O Hf O O Hf O O O O O O Lu Lu Lu Pm Lu O Pm O O Pm O O O Pm O O O", "tags": "10110100000110001001000101100101011111111000110110010101111011101001000121111222212212211111221112221112111221121212212121112112121222221221122211111111111111111111", "positions_angstrom": [[1.367, 5.45, 10.619], [8.428, 9.501, 7.299], [1.48, 2.605, 9.265], [9.781, 5.463, 12.316], [6.46, 1.243, 5.823], [4.87, 8.049, 10.81], [7.334, 5.438, 5.54], [0.918, 10.482, 6.337], [5.293, 10.36, 8.068], [8.407, 6.592, 5.998], [3.147, 2.494, 5.906], [7.488, 6.135, 11.054], [6.376, 5.014, 11.33], [2.041, 4.934, 5.876], [6.105, 4.55, 7.79], [6.341, 0.931, 7.415], [5.199, 0.013, 9.751], [0.314, 2.493, 8.15], [7.405, 8.448, 7.995], [1.896, 0.007, 9.758], [0.814, 1.424, 7.059], [8.409, 8.034, 5.168], [5.873, 8.886, 7.606], [4.966, 2.572, 9.38], [0.693, 5.272, 6.744], [6.116, 9.006, 10.701], [6.916, 5.736, 14.924], [3.574, 0.929, 5.951], [9.287, 2.164, 8.543], [3.136, 1.648, 11.093], [3.861, 0.274, 7.427], [4.329, 6.186, 14.561], [2.281, 0.068, 5.439], [0.824, 9.472, 9.144], [0.918, 5.088, 12.212], [8.95, 6.668, 11.529], [7.948, 1.307, 10.618], [0.749, 6.536, 9.555], [9.366, 1.133, 9.921], [7.199, 1.996, 11.928], [4.768, 9.351, 15.511], [7.872, 6.982, 7.49], [10.147, 10.115, 5.388], [5.003, 0.852, 5.153], [5.213, 4.985, 10.16], [1.307, 8.062, 9.78], [0.218, 3.897, 7.408], [5.557, 5.141, 14.239], [5.639, 9.484, 18.278], [9.927, 5.966, 5.973], [1.153, 6.205, 7.971], [5.605, 1.603, 11.82], [7.592, 0.254, 5.162], [1.68, 6.191, 13.121], [3.555, 4.084, 7.916], [6.681, 9.614, 12.026], [5.529, 5.522, 12.603], [5.241, 3.599, 14.417], [1.668, 1.469, 10.399], [6.264, 4.364, 6.158], [4.669, 1.504, 10.539], [9.847, 10.118, 9.509], [9.704, 6.76, 10.052], [4.898, 4.13, 8.83], [0.119, 1.494, 11.012], [6.743, 2.852, 5.708], [3.355, 4.049, 6.291], [4.51, 0.304, 16.248], [0.94, 9.397, 7.541], [4.732, 4.597, 5.602], [8.635, 9.6, 5.69], [7.292, 8.66, 9.611], [4.532, 9.566, 22.032], [8.354, 9.638, 18.276], [3.165, 0.804, 20.164], [5.512, 2.59, 18.09], [9.698, 4.154, 18.131], [7.301, 0.819, 23.792], [2.003, 9.564, 21.826], [0.761, 2.566, 23.414], [7.301, 7.822, 23.803], [0.33, 2.421, 18.056], [7.301, 4.314, 23.798], [4.858, 4.32, 23.84], [4.453, 0.738, 18.467], [4.858, 7.814, 23.843], [4.537, 2.568, 22.027], [8.409, 7.788, 20.121], [8.399, 0.84, 20.222], [8.866, 7.799, 16.216], [8.401, 4.345, 20.009], [3.743, 9.142, 14.263], [6.006, 2.566, 23.42], [9.78, 9.565, 22.035], [4.332, 4.26, 18.4], [3.112, 4.278, 20.041], [6.979, 2.617, 19.663], [4.859, 0.818, 23.843], [7.252, 6.074, 21.842], [6.005, 9.566, 23.424], [1.239, 7.64, 15.552], [5.864, 7.768, 20.072], [9.591, 0.816, 18.587], [0.756, 6.066, 23.416], [1.75, 2.512, 19.633], [1.723, 9.576, 19.711], [0.587, 0.779, 19.975], [3.418, 7.816, 22.311], [6.001, 6.067, 23.424], [3.07, 7.872, 20.252], [0.616, 4.263, 19.716], [8.665, 7.818, 22.325], [3.057, 2.323, 18.094], [7.251, 9.568, 21.838], [6.968, 6.026, 19.729], [4.535, 6.068, 22.024], [10.114, 4.32, 23.845], [8.054, 6.253, 18.041], [2.054, 7.819, 23.79], [8.328, 2.454, 18.137], [9.781, 6.07, 22.03], [1.556, 6.093, 19.677], [7.009, 9.556, 19.774], [5.9, 0.848, 19.923], [3.421, 4.317, 22.308], [5.479, 6.11, 18.092], [9.84, 4.2, 16.045], [2.008, 2.569, 21.826], [5.846, 4.323, 19.909], [2.055, 4.313, 23.783], [4.373, 7.888, 18.68], [3.423, 0.816, 22.309], [8.669, 4.318, 22.323], [10.114, 0.818, 23.843], [9.784, 2.57, 22.031], [0.76, 9.564, 23.416], [0.553, 7.898, 19.737], [8.672, 0.817, 22.32], [2.054, 0.814, 23.78], [2.918, 6.365, 18.242], [9.495, 7.823, 18.289], [2.005, 6.073, 21.83], [10.112, 7.814, 23.847], [7.257, 2.572, 21.837], [0.148, 6.068, 18.038], [7.15, 3.615, 11.634], [3.072, 9.559, 18.256], [2.92, 6.469, 16.1], [7.977, 9.629, 13.721], [6.768, 7.179, 16.42], [3.576, 2.406, 15.471], [0.927, 9.778, 15.756], [8.884, 7.84, 12.645], [9.937, 6.29, 14.914], [3.471, 4.439, 16.56], [1.017, 3.618, 12.838], [10.179, 2.275, 14.386], [1.545, 1.295, 15.188], [6.356, 9.065, 15.112], [0.334, 9.733, 17.828], [3.665, 7.43, 12.689], [4.48, 8.015, 16.513], [7.963, 1.48, 13.231], [9.724, 10.402, 14.722]]}, "structure_after_r2SCAN": {"cell_angstrom": [10.5, 10.5, 29.0], "elements": "O O O O Si O O Si Si Si O O Si O O O O Si Si O O O O O Si Si O Si O O O O O Si Si Si O Si Si Si Si O O O O O O Si O O O O O O O O O O Si Si Si O O Si O O Si O O O Si O O O O O Hf O O Hf O O O O Hf O O O O O O O Hf O Hf O Hf O O Hf O O Hf Hf Hf Hf O Hf Hf O O Hf O O Hf O O O O O O Hf Hf O Hf O O O O O Hf Hf Hf O O Hf O Hf O O Hf O O O O O O Lu Lu Lu Pm Lu O Pm O O Pm O O O Pm O O O", "tags": "10110100000110001001000101100101011111111000110110010101111011101001000121111222212212211111221112221112111221121212212121112112121222221221122211111111111111111111", "positions_angstrom": [[1.404, 5.474, 10.594], [8.428, 9.501, 7.299], [1.484, 2.621, 9.255], [9.818, 5.52, 12.24], [6.46, 1.243, 5.823], [4.968, 8.049, 10.527], [7.334, 5.438, 5.54], [0.918, 10.482, 6.337], [5.293, 10.36, 8.068], [8.407, 6.592, 5.998], [3.147, 2.494, 5.906], [7.564, 6.109, 10.818], [6.363, 5.115, 11.151], [2.041, 4.934, 5.876], [6.105, 4.55, 7.79], [6.341, 0.931, 7.415], [5.186, 0.053, 9.73], [0.314, 2.493, 8.15], [7.405, 8.448, 7.995], [1.903, 0.043, 9.757], [0.814, 1.424, 7.059], [8.409, 8.034, 5.168], [5.873, 8.886, 7.606], [4.951, 2.6, 9.399], [0.693, 5.272, 6.744], [6.178, 9.034, 10.66], [6.668, 5.75, 14.651], [3.574, 0.929, 5.951], [9.287, 2.164, 8.543], [3.103, 1.689, 11.118], [3.861, 0.274, 7.427], [4.28, 6.465, 14.267], [2.281, 0.068, 5.439], [0.849, 9.487, 9.151], [0.953, 5.134, 12.199], [8.959, 6.706, 11.414], [7.915, 1.314, 10.567], [0.804, 6.568, 9.539], [9.354, 1.129, 9.912], [7.126, 2.076, 11.809], [4.029, 9.702, 14.814], [7.872, 6.982, 7.49], [10.147, 10.115, 5.388], [5.003, 0.852, 5.153], [5.158, 5.102, 10.048], [1.413, 8.082, 9.764], [0.218, 3.897, 7.408], [5.333, 5.238, 13.904], [4.473, 9.785, 17.6], [9.927, 5.966, 5.973], [1.153, 6.205, 7.971], [5.566, 1.602, 11.79], [7.592, 0.254, 5.162], [1.772, 6.265, 13.012], [3.555, 4.084, 7.916], [6.63, 9.607, 12.028], [5.505, 5.764, 12.337], [4.808, 3.754, 13.901], [1.641, 1.501, 10.41], [6.264, 4.364, 6.158], [4.624, 1.507, 10.525], [9.867, 10.113, 9.515], [9.766, 6.855, 9.981], [4.898, 4.13, 8.83], [0.089, 1.53, 10.985], [6.743, 2.852, 5.708], [3.355, 4.049, 6.291], [3.648, 0.645, 15.473], [0.94, 9.397, 7.541], [4.732, 4.597, 5.602], [8.635, 9.6, 5.69], [7.385, 8.742, 9.594], [3.46, 9.802, 21.244], [7.229, 9.807, 17.489], [2.086, 1.015, 19.367], [4.49, 2.826, 17.285], [8.656, 4.384, 17.45], [6.229, 1.055, 23.003], [0.932, 9.8, 21.038], [-0.311, 2.802, 22.626], [6.229, 8.058, 23.015], [-0.683, 2.612, 17.178], [6.229, 4.551, 23.01], [3.786, 4.556, 23.052], [3.404, 1.057, 17.693], [3.786, 8.05, 23.055], [3.465, 2.804, 21.239], [7.334, 8.053, 19.404], [7.341, 1.068, 19.364], [7.978, 8.181, 15.51], [7.335, 4.577, 19.274], [3.366, 9.392, 13.365], [4.934, 2.802, 22.632], [8.708, 9.801, 21.246], [3.274, 4.485, 17.618], [2.046, 4.556, 19.272], [5.953, 2.846, 18.87], [3.787, 1.054, 23.055], [6.18, 6.311, 21.054], [4.933, 9.802, 22.636], [0.505, 7.931, 15.016], [4.81, 7.996, 19.268], [8.531, 0.982, 17.63], [-0.316, 6.302, 22.628], [0.68, 2.707, 18.848], [0.646, 9.788, 18.988], [-0.497, 1.019, 19.11], [2.346, 8.052, 21.523], [4.929, 6.303, 22.636], [2.04, 8.126, 19.422], [-0.436, 4.458, 18.936], [7.593, 8.054, 21.537], [2.03, 2.658, 17.357], [6.179, 9.804, 21.05], [5.902, 6.253, 18.967], [3.463, 6.304, 21.236], [9.042, 4.556, 23.057], [7.089, 6.478, 17.344], [0.982, 8.055, 23.002], [7.308, 2.731, 17.346], [8.709, 6.306, 21.242], [0.576, 6.288, 18.884], [5.93, 9.834, 19.004], [4.821, 1.141, 19.169], [2.349, 4.553, 21.52], [4.463, 6.384, 17.296], [9.084, 4.456, 15.454], [0.936, 2.805, 21.038], [4.784, 4.557, 19.099], [0.983, 4.549, 22.995], [3.331, 8.117, 17.876], [2.351, 1.052, 21.521], [7.597, 4.554, 21.535], [9.042, 1.054, 23.055], [8.712, 2.806, 21.243], [-0.312, 9.8, 22.627], [-0.484, 8.017, 19.183], [7.6, 1.054, 21.532], [0.982, 1.05, 22.991], [1.903, 6.549, 17.39], [8.505, 8.067, 17.73], [0.933, 6.309, 21.042], [9.04, 8.05, 23.059], [6.185, 2.808, 21.048], [-0.88, 6.344, 17.301], [7.039, 3.672, 11.44], [1.876, 9.88, 17.343], [2.265, 6.656, 15.18], [7.614, 9.785, 13.986], [5.856, 7.393, 15.764], [2.846, 2.728, 14.567], [0.49, 9.961, 15.584], [8.746, 7.835, 12.532], [9.192, 6.567, 14.603], [2.626, 4.627, 15.7], [1.126, 3.685, 12.857], [9.646, 2.518, 14.526], [0.986, 1.312, 14.704], [5.645, 9.419, 14.752], [-0.729, 9.709, 17.374], [3.613, 7.501, 12.223], [3.488, 8.415, 15.73], [7.847, 1.678, 13.158], [8.953, 10.972, 15.283]]}, "notes_on_the_results": {"known_limit": "Where our DFT code holds a lanthanide's 4f shell in the core, it uses pslibrary's PAW files with an added f projector. That projector was set by agreement with VASP, so a repeat in VASP isn't wholly independent. "}, "run_times": ["melt and quench of 2 cells with the learned potential PET-MAD, 64 runs (164 atoms): 2,799 to 5,466 s each on 4 vCPUs (AMD EPYC, Intel Xeon).", "r²SCAN relaxation in our DFT code, 128 runs (164 atoms): 192 to 1,588 s each on 16 vCPUs (AMD EPYC, Intel Xeon).", "HSE06 single point in our DFT code, 4 runs (164 atoms): 889 to 1,066 s each on 16 vCPUs (Intel Xeon)."]}